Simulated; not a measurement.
{"step": "CH3CH(CH3)OH* → CH3CH(CH2)OH* + H*", "covered_by": "(EtCp)*, 3 in the cell, or 1.9 a nm²", "abbreviations": {"EtCp": "ethylcyclopentadienyl, C7H9"}, "face": "Rh(111)", "about": "Part of a network of reactions for the thermal atomic layer deposition of Rh on itself. The slab was cut from the crystal at rev-vdW-DF2's lattice (a = 3.811 Å), and is 6.6 Å thick, with its lowest 50% of atoms held. In rev-vdW-DF2's tests of this slab with Cl, CO and an adatom, a finer k-mesh than the energies' moved an energy of adsorption by up to 0.01 eV (0.6%), a wider cell (where the site was the same) by 0.04 eV (2.1%), and more held layers by 0.06 eV (3.0%), where the percentages are of those energies' mean size. The clean slab has no moment in rev-vdW-DF2, but r²SCAN+rVV10 has a magnetic state that is 3 meV an atom lower, which isn't used.", "method": "Plane-wave PAW DFT in our DFT code. rev-vdW-DF2 made the structures and vibrations, from starts that learned potentials proposed, and r²SCAN+rVV10, optB88-vdW and RPBE are single points on those structures. optB88-vdW is close kin to rev-vdW-DF2, so their agreement shows little. RPBE has no dispersion, so it binds large fragments too weakly, to the slab and to each other. A star marks what is adsorbed. Energies are electronic, with no zero-point energy unless they say so. PET-MAD ran with D3 dispersion. The slab is Rh100, with its lowest 50 atoms held, in a cell of 1.57 nm² by 25 Å, with a dipole correction. Its k-mesh is 2×2 shifted for structures and 3×3 for energies, which are extrapolated from a Gaussian smearing of 0.2 eV. Each energy had a search for lower electronic states. rev-vdW-DF2's also tested for a magnet, and the other methods have spin only where it found one. In a bond or a structure the slab's atoms are marked (s) and the layer's (l), and z is from the slab's highest atom under the layer alone. Atoms count as bonded within 1.22 times the sum of their covalent radii plus 0.1 Å, and hollows of different stacking aren't told apart. Wavenumbers are with the slab held still, so by the reduced mass the stretch of a bond to one of its atoms is too low, by up to about half where that atom is much the lighter. The layer is held still too, so the stretch of a heavy atom's bond to one of its light atoms can be several times too low. The layer's copies are spectators, and whatever the equation names is added to them. Every structure has that same count, which stay whole on the slab but are arranged anew, and its energy is taken against the layer alone, as its own search arranged it, which needn't be the lowest way. What is added can squeeze the spectators into the rest of a small cell, which can cost more than on a wide face at this coverage. Only a metal atom that is added, bare or in a complex, may bond to spectators, and not if one of its ligands is their like. Any other bond to one counts as another species, and so as another step. Whether such a layer would form, or last at a process's temperature, isn't tested here. Each reactant and product is at its lowest found, in a cell of its own with the whole layer.", "the_layer_alone_in_rev-vdW-DF2": {"copies_by_their_bonds": {"C to 1 Rh (×5)": 3}}, "search": "The learned potential PET-MAD began 18 scans and 40 guesses with the bonds half made, tried tops in 64 further arrangements of the spectators, and refined the lowest. DFT tried 3 of its lowest paths, and a lower one may exist. Moves between sites, of the spectators too, are taken to be faster than the step.", "known_errors": ["Against 15 barriers of small molecules on Ru, Rh, Ir and NiAl, derived from measurements (three are those of functionals that match molecular beams, one of them RPBE), the mean absolute error was 0.41 eV (46% of the mean size) in rev-vdW-DF2, 0.50 (55%) in r²SCAN+rVV10, 0.35 (39%) in optB88-vdW and 0.16 (18%) in RPBE. On average rev-vdW-DF2 put the 7 from the gas 0.56 eV (77%) too low, the 5 splittings on the surface 0.29 eV (31%) too low and the 3 recombinations 0.28 eV (22%) too high. In rev-vdW-DF2, 29 differences between them of over 0.2 eV (0.87 on average) were 58% off, and 86% had the right sign. So rev-vdW-DF2 missed our pass mark (0.2 eV and 25%, with differences under 50% off and 85% right in sign). RPBE met it. Trends between faces are barely tested. No measured case had a halogen, a precursor or a large ligand, or was on Mo or a silicide.", "That check is of clean faces. Among spectators only two values were checked, water's binding among O on Ru and CO's barrier to burning among O on Rh (with 0.44 of a layer, against the measured 0.5), and the mean absolute error was 0.18 eV (20% of the mean size) in rev-vdW-DF2, 0.33 (37%) in r²SCAN+rVV10, 0.18 (21%) in optB88-vdW and 0.27 (30%) in RPBE. These are too few for a pass.", "A lower arrangement may exist. A fragment that is no step's reactant has seldom had such a start.", "Of 161 random states and tops on covered faces, a search twice as long from another seed found one lower by over 0.1 eV for 29 (18%), by 1.12 eV at most, and only a higher one for 25. It found one for 1 of the 2 that had none.", "In 14 random cases with no spin in the narrower cells, VASP's r²SCAN+rVV10 gave the saddles' heights over their two ends within 0.008 eV of this program's on average (1.0% of their mean size), and 0.04 eV at worst."], "outcome": "The top is a saddle that was converged on DFT's forces, with a negative curvature along its mode. DFT relaxations from its two sides gave the structures before and after it. Those could stop at 0.05 eV/Å, so either may be a shelf and no true minimum.", "top_above_the_reactants_eV": {"covered": {"rev-vdW-DF2": 0.78, "r²SCAN+rVV10": 0.75, "optB88-vdW": 0.9, "RPBE": 1.02, "range": "0.27 eV, 31% of their mean size (0.15 eV without RPBE)"}, "clean": {"rev-vdW-DF2": 0.68, "r²SCAN+rVV10": 0.63, "optB88-vdW": 0.78, "RPBE": 0.92}}, "top_above_the_free_molecule_eV": {"covered": {"rev-vdW-DF2": 0.1, "r²SCAN+rVV10": -0.05, "optB88-vdW": 0.07, "RPBE": 1.08, "range": "1.13 eV, 348% of their mean size (0.15 eV without RPBE)", "signs": "differ"}, "clean": {"rev-vdW-DF2": -0.15, "r²SCAN+rVV10": -0.4, "optB88-vdW": -0.11, "RPBE": 0.98}}, "rise_of_the_top_from_the_clean_face_eV": {"rev-vdW-DF2": 0.25, "r²SCAN+rVV10": 0.35, "optB88-vdW": 0.18, "RPBE": 0.1, "range": "0.25 eV, 114% of their mean size (0.17 eV without RPBE)", "signs": "agree"}, "rates": {"about": "By transition-state theory, at kT/h over the highest in free energy of the top and the two sides, with no tunnelling, diffusion or count of equivalent paths. Where two fragments meet, a constant is per site, and is to be multiplied by both coverages. The adsorbate's atoms vibrate harmonically on a rigid slab, with imaginary modes and those under 50 cm⁻¹ raised to that, which understates the entropy of what is loosely bound. They leave out the layer's own vibrations and the entropy of its arrangements. The products apart have no energy here, so no rise to them is counted.", "°C": [200, 300, 400], "forward": {"rev-vdW-DF2_zero_point_change_to_the_top_eV": -0.17, "rev-vdW-DF2_prefactor_over_the_top_at_300_°C_per_s": "1.7e+12", "log10_rate_constant_per_s": {"rev-vdW-DF2": [5.6, 6.8, 7.6], "r²SCAN+rVV10": [6.0, 7.1, 7.9], "optB88-vdW": [4.4, 5.8, 6.8], "RPBE": [3.1, 4.7, 5.9], "range": [2.9, 2.4, 2.0], "range_without_RPBE": [1.6, 1.3, 1.1]}}, "from_the_gas": {"about": "Of an ideal gas that is trapped at every collision, and then either leaves or takes this step, on 15 sites a nm². It assumes a free way to where the path begins, which may be a ready hole in the layer, so the real chance may be orders of magnitude lower.", "collisions_per_site_and_s_at_10_Pa": [10000.0, 9500.0, 8700.0], "log10_chance_per_collision_if_the_way_in_is_free": {"rev-vdW-DF2": [-4.0, -4.0, -3.9], "r²SCAN+rVV10": [-2.4, -2.6, -2.8], "optB88-vdW": [-3.7, -3.7, -3.7], "RPBE": [-14.5, -12.6, -11.2], "range": [12.1, 10.0, 8.4], "range_without_RPBE": [1.6, 1.4, 1.1]}}}, "in_rev-vdW-DF2": {"apart": {"CH3CH(CH3)OH*": "no bond to the slab", "H*": "H to 3 Rh"}, "along_the_path": {"before": {"eV_against_the_top_on_the_structures_mesh": -0.68, "parting_C7–H10_Å": 1.11, "bonded": "no bond to the slab"}, "top": {"eV_against_the_top_on_the_structures_mesh": 0.0, "parting_C7–H10_Å": 1.53, "bonded": "C to 1 Rh; H to 1 Rh"}, "after": {"eV_against_the_top_on_the_structures_mesh": -0.53, "parting_C7–H10_Å": 2.44, "bonded": "C to 1 Rh; H to 3 Rh; O to 1 Rh"}}, "at_the_top": {"bonds_to_the_slab_Å": {"C7–Rh(s)": [2.24], "H10–Rh(s)": [1.65]}, "own_bonds_Å": {"C1–C5": 1.52, "C5–C7": 1.52, "C5–O11": 1.45}, "bader_charge_e": -0.09, "bader_charges_e": {"C1": 0.01, "C5": 0.47, "C7": -0.14, "O11": -1.04}, "work_function_eV": {"the_layer_alone": 3.77, "with_it": 3.64}, "wavenumbers_cm-1": "959i 55 80 92 115 158 234 288 345 373 408 528 602 735 793 904 954 989 1066 1120 1128 1217 1272 1331 1358 1384 1411 1429 1769 2838 2854 2932 2970 2974 3013 3338", "to_the_nearest_spectators_Å": ["H3–H(l) 2.37", "O11–H(l) 2.60", "H4–H(l) 2.69"], "structure_Å": "C1 0.00 0.00 3.14; H2 0.56 0.76 3.71; H3 0.52 -0.16 2.17; H4 0.00 -0.95 3.70; C5 -1.42 0.46 2.89; H6 -1.91 0.67 3.86; C7 -2.30 -0.56 2.16; H8 -2.29 -1.52 2.71; H9 -3.34 -0.23 2.13; H10 -1.38 -1.23 1.14; O11 -1.34 1.73 2.19; H12 -2.25 2.02 1.94; Rh(s) -2.29 -0.60 -0.08; H(l) 2.78 -0.83 2.44; H(l) 1.03 2.81 2.30; H(l) 1.75 -2.55 2.44"}}, "notes": ["CH3CH(CH3)OH* is bound differently on the clean face (O to 1 Rh), so the two faces' values are of unlike states.", "Some of the clean face's values are from a cell of another width."], "doubts": ["The barrier to getting through the layer from the gas has no estimate here, and may be what limits this step."], "run_times": ["a search for a fragment's layers with the learned potential PET-MAD (196 atoms): 5,414 s on 16 vCPUs (AMD EPYC).", "anneals by molecular dynamics, and relaxations with a learned potential, and not DFT (148 atoms): 151 s on one shared H100.", "relaxations with a learned potential, and not DFT (148 atoms): 2 s on one shared H100.", "rev-vdW-DF2 relaxation of a slab in our DFT code, 4 runs (148 atoms): 280 to 813 s each on 16 vCPUs (AMD EPYC).", "rev-vdW-DF2 single point on a slab in our DFT code, with a search for lower electronic states, 4 runs (148 to 160 atoms): 108 to 1,848 s each on 16 vCPUs (AMD EPYC, Intel Xeon).", "a search for a fragment's poses with the learned potential PET-MAD (112 atoms): 1,099 s on 16 vCPUs (AMD EPYC).", "a search for a step's saddles with the learned potential PET-MAD, 2 runs (112 to 160 atoms): 1,062 to 2,288 s each on 16 vCPUs (Intel Xeon).", "a search for a fragment's poses among spectators with the learned potential PET-MAD (160 atoms): 816 s on 16 vCPUs (Intel Xeon).", "rev-vdW-DF2 search for a saddle and its ends in our DFT code, with the learned potential PET-MAD choosing the steps (160 atoms): 1,770 s on 16 vCPUs (AMD EPYC).", "r²SCAN+rVV10 single point on a slab in our DFT code, with a search for lower electronic states, 2 runs (148 to 160 atoms): 562 to 597 s each on 16 vCPUs (AMD EPYC, Intel Xeon).", "optB88-vdW single point on a slab in our DFT code, with a search for lower electronic states, 2 runs (148 to 160 atoms): 152 to 185 s each on 16 vCPUs (AMD EPYC).", "RPBE single point on a slab in our DFT code, with a search for lower electronic states, 2 runs (148 to 160 atoms): 149 to 223 s each on 16 vCPUs (AMD EPYC, Intel Xeon).", "rev-vdW-DF2 force constants of an adsorbate by finite differences in our DFT code, 2 runs (160 atoms): 1,189 to 1,680 s each on 16 vCPUs (Intel Xeon)."]}